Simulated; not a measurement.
{"material": "amorphous SiO₂/largely crystalline HfO₂ with an oxide layer of Ge, at 3.6×10¹⁴ cations/cm²", "family": "thinner and thicker dipole layers between amorphous silica and largely crystalline hafnia", "design": {"dopant": "Ge", "codopant": null, "share": 50, "cations": 4}, "added_cations_1e14_per_cm2": {"Ge": 3.63}, "method": "Learned potentials made this structure. NEP89 quenched the two films, and PET-MAD relaxed them, and then, with every mass set to 25 u, melted the middle of the stack at 5000 K, held it at 3200 K for 4.5 ps, cooled it to 1400 K in 9 ps and then to 100 K, and relaxed it. r²SCAN at 500 eV (PAW, Γ point, dipole correction) then relaxed it for up to 12 steps, towards 0.12 eV/Å. Atoms tagged 0 stayed where the potentials put them, and those tagged 2 moved as one body. The undoped stacks' and crystalline oxides' values were calculated beforehand in the DFT code, with the same PAW files. A threshold shift is the vacuum step of a blank, which is the same stack with a layer of HfO₂, less this stack's. The blank's layer has as many cations as this one. What HSE06 adds to the blank is taken from a blank with eight. No cell was tested for whether bonds still join the silica to the hafnia.", "check_against_measurements": "At this dose the method failed its check. With La, Al and Y, mean shifts from the blank were 0.165 V off, where predicting no shift gives 0.166, though the three came out in the measured order. From the stack with no layer, which wasn't the check's zero, they were 0.05 V off. The measured values were interpolated or scaled from other doses, and the other elements and quantities are unchecked at this one. No measured shift was compared for Ge.", "limits": "There is no silicon channel, gate metal or fixed charge, and the layer was put at the interface by hand. The potentials have no explicit long-range electrostatics. PET-MAD's energies favour large dipoles more than r²SCAN's do, so it probably exaggerates differences between layers. The slab's free faces can set its gap. The melt's height is fixed by an assumed volume for each oxide, which the added thickness mostly repeats.", "note": "This is one small glass. Its step scatters from glass to glass by 0.6 to 1.2 V, depending on the layer, so only the mean of many is a prediction. A state's shares are as the DFT code divides it among the atoms, and another division would give other shares.", "zero_of_the_shifts": "The blank only adds HfO₂ to HfO₂, which should shift nothing, yet its vacuum step lies 0.21 ± 0.05 V from that of the stack with no layer, for an unknown cause. So the zero of these shifts is unsure by about that much, and those from the blank were mostly more negative than the measured ones.", "threshold_shift_of_all_cells_V": {"mean": 0.013, "standard_error": 0.075, "cells": 125, "mean_from_the_stack_with_no_layer": 0.232}, "r2SCAN": {"vacuum_step_hafnia_less_silica_eV": -0.247, "slab_gap_eV": 3.584, "highest_filled_state_shares": {"O": 0.95, "Si": 0.0, "Hf": 0.05, "Ge": 0.0}, "lowest_empty_state_shares": {"O": 0.61, "Si": 0.31, "Hf": 0.03, "Ge": 0.06}, "threshold_shift_V": -1.182, "largest_force_left_eV_per_angstrom": 0.106, "dopants": {"Ge": {"effective_coordination_number": 4.2, "oxygen_bond_angstrom": 1.775, "share_of_its_oxygens_on_Si": 0.33, "share_of_its_oxygens_on_Hf": 0.6}}, "Si_O_Si_bridges": 43, "oxygens_on_one_Si": 9, "O_O_bonds": 0}, "structure_from_the_learned_potentials": {"cell_angstrom": [10.5, 10.5, 28.0], "elements": "O O O O O Si Si O O O O O O O Si O O Si O O O Si Si Si Si O O Si O O O Si O Si O O O O O O O Si O O O Si O Si O O Si Si O O Si O Si O O Si Si O O O Si O Si O O Si O Si O O O O Hf Hf O Hf Hf O O O O O O O O Hf O O Hf Hf O Hf O Hf Hf O O O Hf O Hf Hf O Hf O Hf O O O O Hf O Hf Hf O Hf O Hf O Hf O O O O O O O O O O O O O O O Hf Hf Hf O O Ge Ge O O O O Ge O O Ge O O", "tags": "000100001100000111100001011101001111100100100110101111101101001110011110211212212211111222212122211111211222112122121222111211122212112221212112111111111111", "positions_angstrom": [[8.595, 2.858, 5.316], [7.49, 2.323, 7.626], [4.572, 2.184, 7.911], [5.11, 5.494, 11.647], [8.938, 7.068, 8.568], [7.246, 3.088, 6.217], [4.482, 1.883, 6.321], [7.182, 4.684, 6.5], [7.936, 3.252, 11.864], [4.743, 0.269, 9.687], [0.291, 10.341, 7.981], [3.583, 8.041, 5.864], [9.866, 8.601, 6.274], [5.073, 6.066, 6.428], [10.054, 2.414, 5.918], [10.417, 4.169, 11.607], [10.112, 8.098, 14.235], [4.321, 1.846, 9.454], [2.714, 1.947, 9.656], [5.875, 2.416, 5.637], [7.478, 7.368, 6.466], [3.532, 6.531, 6.468], [8.811, 2.454, 8.548], [5.394, 7.411, 11.229], [6.568, 6.095, 7.003], [8.857, 3.747, 9.46], [2.402, 9.979, 10.491], [1.221, 5.135, 11.58], [2.935, 6.519, 7.989], [3.756, 4.922, 9.573], [10.207, 0.818, 5.58], [3.209, 9.513, 6.452], [1.009, 6.346, 12.608], [10.244, 0.186, 11.775], [0.553, 1.347, 10.943], [2.866, 1.438, 12.247], [8.871, 1.121, 9.409], [2.65, 5.409, 5.654], [6.499, 6.269, 8.624], [4.88, 2.902, 10.621], [4.184, 0.282, 6.076], [2.167, 3.931, 6.196], [1.269, 5.682, 10.025], [8.343, 9.506, 8.093], [10.048, 2.59, 7.528], [7.738, 6.657, 9.639], [6.662, 1.256, 13.327], [9.527, 10.202, 8.99], [8.326, 5.707, 10.807], [0.786, 3.398, 5.492], [4.076, 4.283, 10.981], [2.129, 1.061, 10.879], [9.838, 9.636, 10.528], [4.293, 8.169, 10.34], [0.195, 6.6, 14.037], [2.064, 4.099, 7.83], [3.659, 9.524, 9.593], [3.831, 0.735, 17.088], [1.741, 9.798, 5.856], [8.913, 4.201, 10.994], [8.673, 8.107, 7.298], [3.147, 9.31, 8.054], [0.772, 10.255, 12.961], [5.319, 7.484, 12.855], [5.359, 5.891, 13.352], [3.262, 2.797, 5.791], [2.335, 5.307, 8.901], [6.854, 7.666, 10.621], [8.396, 2.936, 14.358], [8.021, 2.08, 13.009], [9.002, 0.905, 12.516], [0.245, 10.005, 6.39], [3.946, 2.673, 22.617], [5.202, 2.62, 18.997], [7.573, 5.381, 18.874], [1.504, 2.672, 22.678], [9.074, 4.187, 18.432], [2.654, 4.422, 22.252], [9.154, 7.922, 20.663], [1.395, 2.667, 16.66], [0.065, 6.171, 21.153], [9.195, 9.677, 22.614], [5.108, 6.231, 18.94], [1.213, 6.264, 15.219], [4.102, 5.395, 14.202], [4.438, 8.329, 16.623], [9.302, 10.092, 16.789], [9.194, 2.676, 22.616], [6.753, 2.674, 22.671], [2.653, 0.922, 22.251], [6.434, 0.924, 20.852], [7.971, 2.284, 18.185], [7.9, 4.423, 22.245], [3.845, 4.384, 18.478], [1.504, 9.67, 22.676], [0.067, 2.674, 21.147], [9.156, 0.93, 20.66], [1.04, 6.047, 17.2], [2.804, 0.72, 18.807], [2.652, 4.471, 16.625], [2.571, 2.809, 18.46], [7.989, 4.844, 16.409], [2.653, 7.92, 22.253], [5.3, 3.068, 14.703], [0.182, 9.44, 15.586], [5.315, 6.174, 21.143], [6.429, 4.424, 20.854], [7.9, 7.923, 22.245], [0.07, 4.163, 16.909], [2.206, 0.866, 14.027], [3.906, 0.924, 20.666], [2.434, 9.297, 18.61], [6.753, 6.174, 22.669], [3.946, 9.676, 22.623], [9.027, 8.391, 18.297], [3.905, 7.928, 20.666], [3.875, 8.015, 18.588], [7.903, 0.924, 22.243], [1.182, 0.923, 20.862], [0.069, 9.671, 21.147], [10.2, 6.034, 18.789], [9.518, 0.882, 18.491], [9.476, 5.509, 13.972], [5.316, 2.674, 21.144], [7.795, 10.127, 18.743], [7.477, 7.702, 17.259], [10.321, 2.713, 19.11], [1.18, 4.424, 20.866], [1.506, 6.171, 22.684], [3.949, 6.174, 22.62], [10.358, 9.662, 19.168], [6.754, 9.674, 22.671], [4.334, 0.24, 14.522], [5.068, 9.813, 19.035], [9.151, 4.43, 20.661], [3.902, 4.428, 20.663], [9.195, 6.173, 22.625], [5.054, 4.626, 16.805], [1.182, 7.918, 20.864], [6.34, 0.957, 18.26], [5.315, 9.675, 21.148], [6.572, 6.005, 17.431], [0.648, 1.256, 15.229], [6.431, 7.925, 20.854], [8.179, 4.644, 14.702], [5.719, 1.387, 14.788], [2.655, 6.284, 18.386], [6.771, 5.447, 13.922], [2.246, 9.621, 15.29], [2.664, 4.334, 11.819], [3.849, 9.826, 16.031], [6.368, 0.798, 16.271], [2.735, 2.68, 15.004], [3.965, 4.047, 15.395], [1.046, 0.963, 17.739], [0.153, 7.938, 16.998]]}, "structure_after_r2SCAN": {"cell_angstrom": [10.5, 10.5, 28.0], "elements": "O O O O O Si Si O O O O O O O Si O O Si O O O Si Si Si Si O O Si O O O Si O Si O O O O O O O Si O O O Si O Si O O Si Si O O Si O Si O O Si Si O O O Si O Si O O Si O Si O O O O Hf Hf O Hf Hf O O O O O O O O Hf O O Hf Hf O Hf O Hf Hf O O O Hf O Hf Hf O Hf O Hf O O O O Hf O Hf Hf O Hf O Hf O Hf O O O O O O O O O O O O O O O Hf Hf Hf O O Ge Ge O O O O Ge O O Ge O O", "tags": "000100001100000111100001011101001111100100100110101111101101001110011110211212212211111222212122211111211222112122121222111211122212112221212112111111111111", "positions_angstrom": [[8.595, 2.858, 5.316], [7.49, 2.323, 7.626], [4.572, 2.184, 7.911], [5.07, 5.464, 11.631], [8.938, 7.068, 8.568], [7.246, 3.088, 6.217], [4.482, 1.883, 6.321], [7.182, 4.684, 6.5], [7.882, 3.215, 11.774], [4.737, 0.248, 9.683], [0.291, 10.341, 7.981], [3.583, 8.041, 5.864], [9.866, 8.601, 6.274], [5.073, 6.066, 6.428], [10.054, 2.414, 5.918], [10.395, 4.093, 11.556], [9.994, 8.046, 14.128], [4.297, 1.817, 9.445], [2.687, 1.893, 9.612], [5.875, 2.416, 5.637], [7.478, 7.368, 6.466], [3.532, 6.531, 6.468], [8.811, 2.454, 8.548], [5.368, 7.387, 11.228], [6.568, 6.095, 7.003], [8.837, 3.771, 9.418], [2.39, 9.936, 10.475], [1.169, 5.097, 11.536], [2.935, 6.519, 7.989], [3.751, 4.913, 9.565], [10.207, 0.818, 5.58], [3.209, 9.513, 6.452], [0.891, 6.32, 12.522], [10.193, 0.132, 11.722], [0.51, 1.276, 10.873], [2.796, 1.425, 12.207], [8.862, 1.119, 9.402], [2.65, 5.409, 5.654], [6.499, 6.269, 8.624], [4.84, 2.877, 10.608], [4.184, 0.282, 6.076], [2.167, 3.931, 6.196], [1.236, 5.664, 9.991], [8.343, 9.506, 8.093], [10.048, 2.59, 7.528], [7.735, 6.658, 9.645], [6.569, 1.188, 13.151], [9.527, 10.202, 8.99], [8.329, 5.701, 10.801], [0.786, 3.398, 5.492], [4.04, 4.255, 10.971], [2.089, 1.016, 10.839], [9.789, 9.576, 10.49], [4.292, 8.14, 10.31], [0.046, 6.545, 13.931], [2.064, 4.099, 7.83], [3.658, 9.503, 9.591], [3.783, 0.567, 16.973], [1.741, 9.798, 5.856], [8.888, 4.183, 10.966], [8.673, 8.107, 7.298], [3.147, 9.31, 8.054], [0.718, 10.157, 12.87], [5.226, 7.455, 12.844], [5.237, 5.862, 13.337], [3.262, 2.797, 5.791], [2.335, 5.307, 8.901], [6.838, 7.642, 10.642], [8.274, 2.864, 14.26], [7.934, 2.02, 12.901], [8.954, 0.869, 12.438], [0.245, 10.005, 6.39], [3.743, 2.504, 22.437], [4.996, 2.462, 18.823], [7.386, 5.271, 18.73], [1.302, 2.504, 22.497], [8.85, 4.018, 18.276], [2.451, 4.253, 22.072], [8.951, 7.753, 20.483], [1.196, 2.56, 16.544], [-0.137, 6.002, 20.973], [8.992, 9.508, 22.433], [4.915, 6.07, 18.762], [1.039, 6.14, 15.108], [3.964, 5.342, 14.14], [4.317, 8.161, 16.457], [9.11, 9.995, 16.602], [8.991, 2.507, 22.436], [6.55, 2.505, 22.49], [2.45, 0.753, 22.071], [6.231, 0.755, 20.672], [7.76, 2.142, 18.051], [7.697, 4.254, 22.064], [3.679, 4.203, 18.327], [1.302, 9.501, 22.496], [-0.136, 2.505, 20.967], [8.954, 0.761, 20.479], [0.85, 5.924, 17.086], [2.63, 0.553, 18.63], [2.482, 4.352, 16.503], [2.381, 2.637, 18.295], [7.839, 4.7, 16.308], [2.45, 7.752, 22.073], [5.118, 2.968, 14.459], [0.058, 9.364, 15.524], [5.113, 6.005, 20.963], [6.227, 4.255, 20.673], [7.698, 7.754, 22.065], [-0.124, 4.058, 16.77], [2.101, 0.768, 13.954], [3.703, 0.755, 20.485], [2.245, 9.138, 18.404], [6.551, 6.006, 22.489], [3.744, 9.507, 22.443], [8.865, 8.16, 18.197], [3.702, 7.759, 20.486], [3.681, 7.854, 18.423], [7.7, 0.755, 22.063], [0.979, 0.754, 20.681], [-0.134, 9.502, 20.966], [9.977, 5.94, 18.64], [9.307, 0.709, 18.302], [9.318, 5.454, 13.823], [5.113, 2.505, 20.964], [7.591, 9.962, 18.55], [7.354, 7.538, 17.068], [10.148, 2.547, 18.901], [0.977, 4.256, 20.686], [1.304, 6.002, 22.504], [3.746, 6.005, 22.44], [10.154, 9.504, 18.986], [6.552, 9.506, 22.491], [4.244, 0.11, 14.367], [4.879, 9.624, 18.871], [8.948, 4.261, 20.48], [3.7, 4.259, 20.483], [8.992, 6.004, 22.444], [4.915, 4.428, 16.664], [0.979, 7.749, 20.684], [6.136, 0.789, 18.08], [5.112, 9.506, 20.967], [6.395, 5.882, 17.284], [0.504, 1.17, 15.078], [6.229, 7.756, 20.674], [8.063, 4.569, 14.606], [5.598, 1.304, 14.601], [2.457, 6.144, 18.261], [6.637, 5.412, 13.924], [2.144, 9.532, 15.202], [2.617, 4.316, 11.78], [3.778, 9.685, 15.876], [6.27, 0.727, 16.075], [2.609, 2.556, 14.934], [3.818, 3.928, 15.269], [0.883, 0.772, 17.531], [-0.014, 7.814, 16.88]]}, "run_times": ["melt and quench of 2 cells with the learned potential PET-MAD, 64 runs (156 atoms): 2,518 to 5,607 s each on 4 vCPUs (AMD EPYC, Intel Xeon).", "r²SCAN relaxation, 128 runs (156 atoms): 89 to 1,239 s each on 16 vCPUs (AMD EPYC, Intel Xeon).", "HSE06 single point, 3 runs (156 atoms): 444 to 1,556 s each on 16 vCPUs (AMD EPYC, Intel Xeon)."]}